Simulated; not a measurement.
{"formula": "Sc4O", "space_group": "Pm-3m", "property": "plasma frequency and Fermi velocity", "method": {"name": "r²SCAN", "program": "The DFT code and BoltzTraP2 26.3.1", "known_error": "In our tests on 28 metals, its plasma frequencies missed the measured ones by 13% in the median and were mostly too high, most of all in the magnets Fe and FeSn, at 1.7 and 2.6 times the measured."}, "notes": ["BoltzTraP2 interpolated the bands from 91 irreducible k-points. The sums over the Fermi surface are at 300 K, without spin–orbit coupling. The plasma frequency is Drude's, unscreened. All electrons are taken to have one mean free path λ, which isn't calculated. Correlations that make electrons heavier are left out.", "These are the figures of the magnetic order that is given, and can change much with that order.", "The remaining notes are on the crystal's structure and ground state.", "r²SCAN can give a metal moments that are too large, or that the real one lacks, and can choose the wrong order."], "caution": "The crystal's structure or ground state is in some doubt; see the notes after the results.", "structure": {"cell": {"a": 4.568}, "sites": [["Sc", "1a", 0, 0, 0], ["Sc", "3c", 0, 0.5, 0.5], ["O", "1b", 0.5, 0.5, 0.5]], "relaxed_in": "r²SCAN", "starting_structure": "a calculated one from the Alexandria database"}, "values": {"plasma_frequency_eV": 2.79, "rms_fermi_velocity_1e5_m_per_s": 3.08, "resistivity_times_mean_free_path_1e-16_ohm_m2": 20.3, "spin_polarisation_of_current_percent": 23}, "ground_state": {"method": "r²SCAN", "program": "dft", "energy_above_hull_meV_per_atom": 88, "magnetic_order": "ferromagnetic"}, "notes_on_the_results": {"notes": ["The mean plasma frequency is 2.19 eV for the majority spin and 1.73 eV for the minority spin, which add in squares. In these sums the two spins have 0.28 and 0.32 states per eV and atom, with root-mean-square velocities of 3.53 and 2.62 × 10⁵ m/s. With one relaxation time, the current's spin polarisation is 23%, in favour of the majority spin.", "The remaining notes are on the crystal's structure and ground state.", "Another structure of this formula, one from Alexandria in space group Cmce, lies 68 meV per atom below the crystal."]}, "run_times": {"this_property": ["r²SCAN single point with band energies, 2 runs (5 atoms, 1,024 k-points, spin-polarised): 9 s (bands at 40 k-points) and 16 s (bands at 91 k-points) on 4 vCPUs (AMD EPYC).", "r²SCAN single point with band energies (5 atoms, 1,024 k-points, bands at 320 k-points, spin-polarised): 13 s on 16 vCPUs (AMD EPYC).", "BoltzTraP2, band interpolation and Boltzmann transport, 2 runs (5 atoms): 4 s (10 bands, 40 irreducible k-points) and 4 s (11 bands, 91 irreducible k-points) on 4 vCPUs (AMD EPYC).", "Together these used 5.7 vCPU-minutes."]}}